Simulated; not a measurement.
{"formula": "La3Mg2Ga", "space_group": "P-3m1", "property": "orbital make-up of the electronic states", "method": {"name": "r²SCAN, with Löwdin's projections of the states", "program": "our DFT code", "known_error": "In our tests on 61 crystals, our DFT code and VASP agreed within 0.05 eV on a centre and 1 point on a share nine times in ten, but another choice of orbitals often changes a share by 10 to 60% of itself, and typically moves a centre by 0.1 eV, or by 0.3 for an early metal's d and 0.7 for a metal's p."}, "notes": ["Our DFT code projects the states on free atoms' orbitals, made orthogonal by Löwdin's method, and our own script averages over energy, so counts and shares are approximate.", "A shell's centre is the mean energy of the middle 80% of its filled states, over all its element's atoms, and its marks are the means around their 10% and 90% points. Its count includes its share of the bonds, so a formally empty shell has one too.", "Energies are from the Fermi level, and states are counted down to −12 eV, or −17 for La 5d, Ga 4s and Ga 4p. A shell may have gaps between its marks, so its centre is a mean and needn't be a level. Weight in a distant band can pull a mark far out, and the centre too.", "Densities of states are of both spins, and are converged to about 5%, except beside narrow peaks and in dips. Those at the Fermi level are averaged over about 0.1 eV, so beside a steep edge they take in its tail.", "The rest of the states lies in shells that aren't named, such as most elements' outer s, or in no orbital, as between the atoms. Most metals' empty p shells aren't projected on, so their neighbours' counts and shares take in part of that weight.", "The d shell of La is wide enough to take in part of the neighbours' states, so its weight in the filled states and at the Fermi level can be too high.", "The f shell of La is empty in the free atom, so its count is mixed in from other states, and its weight in the filled states and at the Fermi level depends much on the projection."], "caution": "The crystal's structure or ground state is in some doubt; see the notes after the results.", "values": {"filled_shells": {"La 5d": {"electrons_per_atom": 2.6, "centre_eV": -1.25, "lower_mark_eV": -3.5, "upper_mark_eV": -0.2}, "La 4f": {"electrons_per_atom": 0.1, "centre_eV": -0.73, "lower_mark_eV": -2.1, "upper_mark_eV": -0.1}, "Ga 4s": {"electrons_per_atom": 1.3, "centre_eV": -5.8, "lower_mark_eV": -6.1, "upper_mark_eV": -4.6}, "Ga 4p": {"electrons_per_atom": 2.2, "centre_eV": -1.31, "lower_mark_eV": -2.7, "upper_mark_eV": -0.4}}, "states_at_the_fermi_level_per_eV_per_atom": 1.0, "mean_states_per_eV_per_atom_in_ranges_from_the_fermi_level": {"−1.5 to 0 eV": 0.92, "−0.3 to 0 eV": 0.98, "0 to 0.3 eV": 0.99, "0 to 1.5 eV": 1.01}, "shares_at_the_fermi_level_percent": {"La 5d": 67, "Ga 4p": 9, "La 4f": 7, "Ga 4s": 1, "the rest": 16}, "states_at_the_fermi_level_per_eV_per_atom_of_its_element": {"La 5d": 1.33, "La 4f": 0.14, "Ga 4s": 0.04, "Ga 4p": 0.56}}, "structure": {"cell": {"a": 5.511, "c": 6.744}, "sites": [["La", "1a", 0, 0, 0], ["La", "2d", "1/3", "2/3", 0.3529], ["Mg", "2d", "1/3", "2/3", 0.8566], ["Ga", "1b", 0, 0, 0.5]], "relaxed_in": "r²SCAN", "starting_structure": "a guess, made by putting other elements into a known structure and scaling its cell"}, "ground_state": {"method": "r²SCAN", "program": "our DFT code", "energy_above_hull_meV_per_atom": 43, "magnetic_order": "none"}, "notes_on_the_results": {"notes": ["Within 1.5 eV of the Fermi level the density of states, per eV and atom and averaged over about 0.1 eV, is highest (1.77) at the upper end of that range. Within 1.5 eV of the Fermi level it is lowest (0.23) at +0.50 eV.", "The remaining notes are on the crystal's structure and ground state.", "Another structure of this formula, one from Alexandria in space group Cmmm, lies 11 meV per atom below the crystal."]}, "run_times": {"this_property": ["Our DFT code, r²SCAN single point with density of states (6 atoms, 384 k-points, 1,960-point k-mesh for the density of states): 30 s on 16 vCPUs (Intel Xeon)."]}}